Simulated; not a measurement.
{"material": "amorphous In₇₀Sn₁₈W₁₂ oxide", "family": "amorphous oxide semiconductors", "design": {"base": "In", "second": "W", "second_percent": 12, "third": "Sn", "third_percent": 18, "fourth": null, "fourth_percent": 0}, "nominal_atomic_percent": {"In": 25.27, "O": 63.9, "Sn": 6.5, "W": 4.33}, "method": "One cell of this glass, which learned potentials quenched from the melt and DFT then relaxed. One cell's values scatter about the glass's. Springs kept the hot anions from pairing. So fast a quench leaves more disorder than a real glass has, and the composition may really crystallise or unmix. VASP then calculated the cells in r²SCAN+rVV10 at one k-point, without spin. A cell counts as relaxed if no force is over 0.15 eV/Å. A learned potential proposes how the ions follow a strain or a field, and directions in which it slides are pinned. That can leave one cell's modulus a fifth too high. The moduli are Voigt's averages, an upper bound. Neighbours are counted within 1.32 times the cation's usual distance to its three nearest anions, and their means are over the cations. The mean bond length averages each kind of bond's median. The formation energy is from the elements' crystals and molecules, whose runs had their own cutoff and k-meshes, with no correction. The electrons' responses are plain r²SCAN's. ε∞ is from our DFT code, by perturbation theory on a 3×3×3 mesh, with the cells as VASP had relaxed them. The ions' part of κ is VASP's, with Born charges from a finite field at one k-point. The spectrum is VASP's, of independent electrons on a 3×3×3 mesh, with the empty bands raised by HSE06's shift. Tauc's line is fitted where α is 30,000 to 200,000 per cm, and no gap is given where it ends well below the cells' lowest transitions. The index is at 633 nm, from our DFT code's ε∞, with that spectrum's dispersion.", "check_against_measurements": {"summary": "Against measurements on dense films and bulk glasses of oxides and oxynitrides, this method's mean error, and its root-mean-square error in a change, were: density 1% low and 5% (45 cases); Young's modulus 18% low and 21% (29 cases); index 1% high and 3% (34 cases); dielectric constant κ 3% low and 37% (76 cases); Tauc gap 13% low and 23% (31 cases, and 1 with no value). Over amorphous materials of all sorts, they were 1% high and 2% for 50 bond lengths, and 1% high and 13% for 53 coordination numbers. No formation energy or thermal conductivity was compared. Those cases had ε∞ from VASP's finite field at one k-point, so the index and κ with our DFT code's ε∞ haven't been compared with measurements.", "properties": {"density": {"bar": "met", "least_change_taken_as_resolved": "12%"}, "Young's modulus": {"bar": "missed, with an error in a change of 21% (23% among films), against a bar of 11% and 64% for predicting no change", "least_change_taken_as_resolved": "26%"}, "refractive index": {"bar": "missed, with an error in a change of 4.1% among films, against a bar of 3.5% and 19% for predicting no change", "least_change_taken_as_resolved": "7%"}, "dielectric constant κ": {"bar": "missed, with an error in a change of 37% (45% among films), against a bar of 15% and 90% for predicting no change", "least_change_taken_as_resolved": "57%"}, "mean bond length": {"bar": "missed, with an error in a change of 2.7% among films, against a bar of 2% and 22% for predicting no change", "least_change_taken_as_resolved": "4%"}, "mean coordination number": {"bar": "missed, with an error in a change of 13% (15% among films), against a bar of 10% and 69% for predicting no change", "least_change_taken_as_resolved": "17%"}}}, "atoms_in_the_cell": {"In": 24, "O": 63, "Sn": 6, "W": 5}, "density_g_per_cm3": 7.52, "youngs_modulus_gpa": 122.23, "mean_coordination": 6.2, "mean_bond_length_angstrom": 2.143, "formation_energy_ev_per_atom": -1.899, "static_dielectric_constant": 22.863, "refractive_index": 2.254, "tauc_gap_ev": 3.151, "bulk_modulus_gpa": 137.199, "shear_modulus_gpa": 45.219, "electronic_dielectric_constant": 4.814, "hse06_gap_between_levels_at_gamma_ev": 2.837, "failures": [], "structure_from_the_learned_potential": {"cubic_cell_side_angstrom": 10.715, "positions_angstrom": {"In": [[7.397, 0.71, 3.136], [6.762, 9.514, 9.586], [2.355, 7.54, 6.48], [6.65, 3.812, 1.701], [3.104, 2.841, 7.029], [8.517, 5.904, 3.938], [1.746, 5.273, 9.266], [7.55, 0.506, 6.773], [4.389, 10.517, 7.041], [0.409, 6.014, 1.274], [2.879, 7.856, 2.842], [5.149, 6.83, 0.74], [4.144, 0.043, 1.259], [9.24, 8.98, 4.579], [1.904, 4.897, 4.295], [1.925, 0.157, 4.342], [6.694, 3.346, 6.027], [7.198, 7.61, 7.141], [8.404, 7.734, 1.452], [2.569, 8.933, 9.79], [5.099, 5.651, 4.312], [0.226, 10.33, 1.503], [10.448, 2.749, 6.414], [1.59, 1.583, 9.705]], "O": [[6.698, 8.118, 0.39], [6.922, 4.587, 4.042], [4.942, 5.048, 1.953], [7.203, 9.814, 4.89], [9.273, 10.209, 2.968], [1.466, 9.318, 2.937], [3.445, 1.205, 5.652], [8.467, 5.917, 7.933], [3.079, 3.469, 3.138], [9.847, 8.908, 0.493], [5.821, 2.108, 2.451], [2.064, 3.347, 8.771], [3.712, 8.503, 0.842], [9.015, 3.355, 9.56], [4.597, 3.698, 8.449], [0.771, 6.27, 5.561], [7.795, 5.457, 1.221], [6.751, 2.686, 10.479], [8.413, 2.414, 6.701], [4.988, 7.472, 2.96], [1.299, 4.276, 0.487], [0.687, 1.493, 2.522], [0.668, 9.658, 8.885], [0.056, 4.682, 7.865], [4.409, 9.399, 4.999], [3.391, 1.101, 8.46], [8.994, 3.062, 1.403], [3.733, 5.586, 10.3], [1.411, 9.281, 5.764], [3.202, 5.921, 7.711], [7.931, 0.722, 1.034], [4.624, 3.733, 5.345], [1.314, 7.197, 10.174], [3.475, 0.676, 3.066], [0.218, 7.354, 7.659], [3.222, 6.573, 4.74], [0.066, 4.302, 3.227], [5.845, 1.596, 7.567], [2.114, 10.669, 0.294], [3.276, 8.888, 7.85], [6.036, 7.314, 5.375], [5.272, 0.095, 10.239], [9.928, 6.876, 2.716], [5.475, 7.32, 8.561], [3.75, 2.402, 0.323], [6.195, 5.283, 9.881], [6.296, 9.621, 7.468], [5.823, 9.949, 2.635], [6.324, 1.514, 4.907], [8.342, 8.415, 8.77], [0.332, 0.949, 5.364], [9.414, 4.665, 5.514], [8.859, 7.228, 5.706], [10.343, 1.224, 10.707], [8.957, 2.188, 3.948], [6.059, 5.236, 7.023], [0.347, 1.447, 7.967], [2.23, 5.963, 2.309], [9.217, 9.906, 6.506], [1.586, 3.503, 5.766], [8.083, 0.576, 9.059], [7.584, 7.795, 3.364], [9.663, 6.348, 10.418]], "Sn": [[5.071, 1.993, 9.459], [0.338, 10.423, 7.03], [4.49, 2.123, 4.035], [8.184, 5.129, 9.867], [3.217, 4.176, 1.218], [10.205, 8.092, 9.405]], "W": [[5.858, 8.8, 4.113], [4.943, 5.577, 8.416], [10.062, 5.892, 6.759], [10.115, 2.718, 2.744], [8.572, 1.696, 10.37]]}}, "structure_relaxed_by_dft": {"cubic_cell_side_angstrom": 10.601, "positions_angstrom": {"In": [[7.36, 0.819, 3.074], [7.002, 9.547, 9.447], [2.203, 7.415, 6.402], [6.521, 3.606, 1.446], [2.996, 2.77, 6.846], [8.33, 5.741, 3.339], [1.363, 5.236, 9.004], [7.4, 0.648, 6.519], [4.375, 10.369, 7.017], [0.42, 6.227, 1.308], [2.945, 7.86, 2.89], [5.27, 6.792, 0.658], [4.313, 0.089, 1.331], [9.847, 8.721, 4.422], [1.694, 4.841, 4.131], [1.858, 0.144, 4.631], [6.813, 3.594, 5.745], [6.832, 7.453, 7.042], [8.217, 8.709, 1.585], [2.875, 8.894, 9.652], [4.86, 5.454, 4.053], [0.533, 10.25, 1.578], [10.405, 2.771, 6.868], [1.652, 1.65, 9.76]], "O": [[7.089, 7.78, 0.074], [6.726, 4.474, 3.774], [4.917, 4.895, 1.796], [6.756, 9.758, 4.973], [9.131, 10.11, 2.928], [1.317, 9.149, 3.193], [3.511, 1.101, 5.573], [8.266, 6.281, 8.019], [3.038, 3.482, 3.051], [10.162, 8.591, 0.746], [5.589, 1.867, 2.246], [1.552, 3.224, 8.361], [3.845, 8.456, 0.875], [8.885, 3.45, 9.768], [4.387, 3.572, 8.369], [0.519, 6.226, 5.376], [7.92, 5.187, 1.303], [6.663, 2.353, 10.319], [8.335, 2.56, 6.664], [4.989, 7.216, 2.773], [1.278, 4.325, 0.348], [0.769, 1.355, 3.107], [0.995, 9.579, 8.853], [10.143, 4.676, 7.708], [4.124, 9.04, 4.451], [3.245, 1.067, 8.384], [8.343, 2.297, 1.581], [3.725, 5.537, 10.144], [0.935, 9.07, 5.798], [3.065, 5.746, 7.583], [8.131, 0.011, 0.418], [4.555, 3.662, 5.278], [1.584, 7.185, 10.141], [3.349, 0.596, 3.066], [0.468, 7.008, 7.726], [3.069, 6.445, 4.698], [10.516, 4.185, 2.803], [5.624, 1.466, 7.36], [2.238, 10.576, 0.382], [3.323, 8.722, 7.592], [5.911, 7.105, 5.211], [5.136, 10.5, 10.002], [9.962, 6.977, 2.976], [5.28, 7.185, 8.659], [3.601, 2.424, 0.193], [6.158, 5.062, 9.879], [6.318, 9.431, 7.453], [6.102, 9.732, 2.403], [6.355, 1.673, 4.736], [8.988, 9.032, 8.486], [0.929, 1.049, 6.427], [8.808, 4.93, 5.355], [8.779, 7.572, 5.934], [10.416, 1.576, 0.739], [8.994, 2.213, 3.968], [5.97, 5.193, 7.061], [10.184, 1.286, 8.862], [2.224, 5.951, 2.275], [9.151, 10.322, 5.872], [1.427, 3.494, 5.616], [7.798, 0.854, 8.693], [7.486, 7.694, 3.264], [9.875, 6.16, 10.158]], "Sn": [[4.999, 1.849, 9.277], [10.458, 10.216, 7.352], [4.403, 2.085, 3.934], [8.117, 5.331, 9.847], [3.132, 4.212, 1.117], [10.418, 8.009, 9.419]], "W": [[5.858, 8.581, 4.005], [4.722, 5.44, 8.427], [9.69, 6.022, 6.523], [10.031, 2.46, 2.572], [8.633, 1.654, 10.095]]}}, "run_times": ["melt and quench on the learned potential PET-MAD-S 1.6, 6 runs (98 to 103 atoms): 5,895 to 16,705 s each on 4 vCPUs (AMD EPYC, Intel Xeon).", "r²SCAN response to a field in our DFT code, 4 runs (98 to 103 atoms): 28 to 33 s each on one H100."]}